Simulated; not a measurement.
{"series": "The resistance of grain boundaries in CoAl (CsCl type): the misorientation of the (114) twin, on other planes through [1-10]", "what_changes": "the plane's inclination to (114). A member keeps its usual name, which may be another description of the same boundary.", "about": "These values are gathered from the members' own records, and the series may have further members that aren't given here. A pair of members is compared in the methods that have both. The methods disagree on it if two put it in opposite orders, each by more than any stated margin, and it's otherwise too close to tell if one is within that margin. Signs are counted likewise. A percentage is null where the mean size is within the margin. Agreement between methods doesn't show that they're right.", "quantities": [{"quantity": "the specific resistance at 300 K, in fΩ m²", "methods_and_checks": [{"for": ["Σ9 (114)[1-10] symmetric tilt boundary, at 0.0°", "Σ9 (221)[1-10] symmetric tilt boundary, at 90°"], "about": "The resistance leaves out the perfect crystals' ballistic one. We found no usable measurement of the resistance of a boundary or fault in such a compound. On elemental metals' clean boundaries this method missed its lab check, as in earlier studies, since real polycrystals resisted up to several times as much."}, {"for": ["Σ9 (111)/(-1-15)[1-10] asymmetric tilt boundary, at 35.3°", "Σ9 (552)/(-1-12)[1-10] asymmetric tilt boundary, at 54.7°"], "about": "The resistance leaves out the perfect crystals' ballistic one. We found no usable measurement of the resistance of a boundary or fault in such a compound. On elemental metals' clean boundaries this method missed its lab check, as in earlier studies, since real polycrystals resisted up to several times as much."}], "members": [{"member": "Σ9 (114)[1-10] symmetric tilt boundary, at 0.0°"}, {"member": "Σ9 (111)/(-1-15)[1-10] asymmetric tilt boundary, at 35.3°"}, {"member": "Σ9 (552)/(-1-12)[1-10] asymmetric tilt boundary, at 54.7°"}, {"member": "Σ9 (221)[1-10] symmetric tilt boundary, at 90°"}]}]}